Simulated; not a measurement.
{"formula": "Cs2AcIO6", "space_group": "R-3m", "property": "orbital make-up of the electronic states", "method": {"name": "r²SCAN, with Löwdin's projections of the states", "program": "our DFT code", "known_error": "In our tests on 61 crystals, our DFT code and VASP agreed within 0.05 eV on a centre and 1 point on a share nine times in ten, but another choice of orbitals often changes a share by 10 to 60% of itself, and typically moves a centre by 0.1 eV, or by 0.3 for an early metal's d and 0.7 for a metal's p."}, "notes": ["Our DFT code projects the states on free atoms' orbitals, made orthogonal by Löwdin's method, and our own script averages over energy, so counts and shares are approximate.", "A shell's centre is the mean energy of the middle 80% of its filled states, over all its element's atoms, and its marks are the means around their 10% and 90% points. Its count includes its share of the bonds, so a formally empty shell has one too.", "What a shell has below the lowest energy that is counted, as in the 2s bands of N, O and F, is left out, so its count can be short.", "Energies are from the valence-band top, and states are counted down to −12 eV, or −17 for Cs 5p. A shell may have gaps between its marks, so its centre is a mean and needn't be a level. Weight in a distant band can pull a mark far out, and the centre too.", "The shares of the highest filled and the lowest empty state are means over any states that are degenerate with them. Those within 0.3 eV can differ, since a flatter band nearby can outweigh that state.", "The empty d shell of Cs isn't projected on, so the other atoms' shares take in part of that weight.", "The d shell of Ac is wide enough to take in part of the neighbours' states, so its weight in the filled states can be too high.", "The f shell of Ac is empty in the free atom, so its count is mixed in from other states, and its weight in the filled states depends much on the projection.", "These states are calculated without spin–orbit coupling, which would split Cs 5p and I 5p.", "The remaining notes are on the crystal's structure and ground state.", "The gap in r²SCAN is typically 20 to 30% too narrow, by our tests."], "caution": "Some of these results are doubtful; see the notes after them.", "values": {"filled_shells": {"Cs 5p": {"electrons_per_atom": 5.9, "centre_eV": -6.94, "lower_mark_eV": -7.7, "upper_mark_eV": -5.8}, "Ac 6d": {"electrons_per_atom": 1.2, "centre_eV": -3.15, "lower_mark_eV": -7.2, "upper_mark_eV": -1.2}, "Ac 5f": {"electrons_per_atom": 0.5, "centre_eV": -2.52, "lower_mark_eV": -7.0, "upper_mark_eV": -0.5}, "I 5p": {"electrons_per_atom": 1.4, "centre_eV": -5.64, "lower_mark_eV": -6.3, "upper_mark_eV": -5.3}, "O 2p": {"electrons_per_atom": 4.9, "centre_eV": -1.95, "lower_mark_eV": -5.1, "upper_mark_eV": -0.5}}, "shares_within_0.3_eV_of_the_valence_band_top_percent": {"O 2p": 98, "the rest": 2}, "shares_within_0.3_eV_of_the_conduction_band_bottom_percent": {"O 2p": 42, "Ac 6d": 11, "Ac 5f": 1, "the rest": 46}, "shares_of_the_highest_filled_state_percent": {"O 2p": 99, "the rest": 1}, "shares_of_the_lowest_empty_state_percent": {"O 2p": 37, "Ac 6d": 10, "the rest": 53}}, "structure": {"cell": {"a": 6.579, "c": 31.125}, "sites": [["Cs", "6c", 0, 0, 0.1323], ["Cs", "6c", 0, 0, 0.2641], ["Ac", "6c", 0, 0, 0.3962], ["I", "3a", 0, 0, 0], ["I", "3b", 0, 0, 0.5], ["O", "18h", 0.1328, 0.8672, 0.4632], ["O", "18h", 0.136, 0.864, 0.0348]], "relaxed_in": "r²SCAN", "starting_structure": "a calculated one from the Alexandria database"}, "ground_state": {"method": "r²SCAN", "program": "our DFT code", "energy_above_hull_meV_per_atom": 28, "magnetic_order": "none"}, "notes_on_the_results": {"notes": ["The highest energy at which Cs 5p holds most of the states is −6.19 eV, and the next band begins 0.05 eV above that.", "The rest of the states lies in shells that aren't named, such as most elements' outer s, or in no orbital, as between the atoms. At the conduction-band bottom it is so large that the named shells are a poor description. Most metals' empty p shells aren't projected on, so their neighbours' counts and shares take in part of that weight.", "The remaining notes are on the crystal's structure and ground state.", "The crystal lies 28 meV per atom above another structure of this formula, one from our own calculations in space group Fm-3m."]}, "run_times": {"this_property": ["Our DFT code, r²SCAN single point with density of states (20 atoms, 5×5×5 k-mesh, 10×10×10 k-mesh for the density of states): 46 s on 16 vCPUs (Intel Xeon)."]}}